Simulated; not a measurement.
{"formula": "Sr3MgSiN4", "space_group": "Pnna", "property": "large polarons", "method": {"name": "r²SCAN, by Fröhlich's model and Feynman's solution of it, from the band masses, the Born charges and the vibrations at Γ", "program": "dft", "known_error": "In our tests on six simple semiconductors and halides, the electrons' coupling lay within 20% of the value that follows from measurements in five (listed by Devreese, arXiv:cond-mat/0004497) and was half of it in CuCl (whose measured phonon we took from memory), and holes, edges of d or f bands and compounds of Pb, Bi or Po weren't tested."}, "notes": ["Masses are in electron masses, at the polar phonons' energy from each band edge, and α is the Fröhlich coupling. The model leaves out short-range forces, which can trap a carrier whatever its α.", "Here k is in the reciprocal vectors of the cell that is given.", "The remaining notes are on the crystal's structure and ground state.", "The gap in r²SCAN is typically 20 to 30% too narrow, by our tests."], "structure": {"cell": {"a": 5.839, "b": 10.188, "c": 9.593}, "sites": [["Sr", "4c", 0.25, 0, 0.0898], ["Sr", "8e", 0.1113, 0.1526, 0.4082], ["Mg", "4d", 0.6587, 0.25, 0.25], ["Si", "4c", 0.25, 0, 0.7664], ["N", "8e", 0.0289, 0.0793, 0.6649], ["N", "8e", 0.1221, 0.6284, 0.6353]], "relaxed_in": "r²SCAN", "starting_structure": "a guess, made by putting other elements into another crystal's structure, and relaxing or resizing it with learned potentials"}, "values": {"electron_frohlich_coupling": 1.4, "electron_polaron_binding_meV": 75, "electron_polaron_mass_m_e": 0.54, "hole_frohlich_coupling": null, "hole_polaron_binding_meV": null, "hole_polaron_mass_m_e": null, "mean_longitudinal_polar_phonon_meV": 52}, "ground_state": {"method": "r²SCAN", "program": "dft", "energy_above_hull_meV_per_atom": 0, "magnetic_order": "none"}, "notes_on_the_results": {"notes": ["ε∞ is 5.10 and ε₀ is 15.4, and 1/ε∞ − 1/ε₀, as a mean over directions, is 0.131. The longitudinal polar modes that screen most lie between 28 and 96 meV. One mean stands for them only roughly.", "Electrons, at Γ: the conductivity mass is 0.41, and α uses ⟨√m⟩² = 0.40. Summed over the polar modes, α is 1.40, and with a mean phonon of 52 meV the length √(ħ/2mω) is 13.4 Å. The polaron is bound by 74.7 meV, and its mass is 0.54.", "Holes, at the zone-boundary point k = (0, 0, 0.5): the conductivity mass is 2.4, and α uses ⟨√m⟩² = 3.1, over 2 bands. Summed over the polar modes, α is 3.89, and with a mean phonon of 52 meV the length √(ħ/2mω) is 4.9 Å. The polaron is bound by 214 meV, and its mass is 7.0. With the band's anisotropy, the coupling adds to the polaron's mass, to first order, as α = 4.52 would in a round band. The bands' mixing, which is left out, would make the polaron heavier. By direction and band, the masses run from about 1.6 to 17 or more, so one mass stands for them only roughly. So heavy a carrier, with so short a length, may really be a small polaron, which this model doesn't describe. The band is no ellipsoid, and by a rough estimate its warping could change the polaron's mass by over a fifth. None of these numbers for the holes counts as a value, since in some directions their band turns back short of the energy at which its mass is fitted, so that the fitted masses jump from one direction to the next, and since in r²SCAN another valley at Γ, or a flat stretch of the band, lies within 0.05 eV of their edge, and the model leaves that out.", "Each band within 0.12 eV of an edge is calculated out to 0.4 Å⁻¹ from it, and interpolated smoothly between the calculated directions. The conductivity mass is from the carriers' mean squared speed in those bands, by Boltzmann's weights. Their kT is set to two fifths of the phonons' energy, so that a parabolic band's current would be carried at that energy.", "For the coupling and the range of masses, a band is taken as a parabola in each direction, which understates α and the polaron's mass where it flattens further out. Where it doesn't reach the phonons' energy, the parabola is fitted where it comes nearest to that, and is rough. In the coupling, a split-off band counts by its Boltzmann factor at 300 K, or is left out if it's over 0.04 eV away and flat in some direction. A polaron's mass is the conductivity mass times the factor that Feynman's whole solution gives for the ellipsoid that best fits its band."]}, "run_times": {"this_property": ["r²SCAN DFPT Γ-point phonons, permittivity and Born charges with their ground state (36 atoms, 45 k-points, further k-points of its own for the field's response): 5.9 min on 16 vCPUs (Intel Xeon).", "r²SCAN single point with band energies, 4 runs (36 atoms, 16 k-points): from 6 s (bands at 18 k-points) to 36 s (bands at 56 k-points) on 16 vCPUs, summing to 87 s.", "r²SCAN single point with band energies (36 atoms, 16 k-points, bands at 4 k-points): 42 s on 4 vCPUs (Intel Xeon).", "Together these used 2.0 vCPU-hours."]}}